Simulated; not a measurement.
{"formula": "Cd4TeSe3", "space_group": "P-43m", "property": "shifts of the vibrations at Γ with pressure", "method": {"name": "harmonic modes at Γ, from force constants by displacements in r²SCAN+rVV10, in cells with 2% less and more volume, with the shape and atoms relaxed", "program": "The DFT code, with our own scripts for the modes and their slopes", "known_error": "In our tests on 14 insulators without moments, half of 62 measured slopes, all under 10 cm⁻¹ per GPa, were met within 0.4, and nine in ten within 1.1."}, "notes": ["A Grüneisen parameter is −d ln ν/d ln V, and a slope is that times the frequency over the bulk modulus, both at zero pressure and 0 K.", "Under 50 cm⁻¹ neither a Grüneisen parameter nor a slope counts as a value, since a small error in the forces can change them much.", "In our tests, two codes' Grüneisen parameters differed by up to 0.15 for lines above 170 cm⁻¹, and mostly by up to 0.4 for those from 90 to 150, and none under 90 was compared. For a line near 90 cm⁻¹ that pressure softens fast, they were −5.9 and −4.4.", "Polar modes are taken at their transverse frequencies.", "The values leave out spin–orbit coupling.", "The remaining notes are on the crystal's structure and ground state.", "Without spin–orbit coupling, a narrow gap in r²SCAN+rVV10 of a compound of Sb, Te, Hg or Tl can be too wide as well as too narrow.", "With spin–orbit coupling a gap in r²SCAN+rVV10 is usually too narrow, so it needn't be nearer the real one than the gap without."], "structure": {"cell": {"a": 6.206}, "sites": [["Cd", "4e", 0.2589, 0.2589, 0.2589], ["Te", "1a", 0, 0, 0], ["Se", "3c", 0, 0.5, 0.5]], "relaxed_in": "r²SCAN+rVV10", "starting_structure": "an ordered model of a disordered alloy, made by putting other elements into a structure from the Materials Project or the Crystallography Open Database and relaxing it with the learned potential PET-OMat"}, "values": {"highest_mode_slope_cm-1_per_GPa": 7.0, "highest_mode_gruneisen_parameter": 1.98, "least_gruneisen_parameter_of_modes_from_50_cm-1": 1.0, "modes": [{"frequency_cm-1": 37, "symmetry": "T1", "allowed_in": "neither Raman nor infrared", "gruneisen_parameter": null, "slope_cm-1_per_GPa": null, "kinetic_energy_and_motion": "Cd 72%, Se 28%"}, {"frequency_cm-1": 37, "symmetry": "T2", "allowed_in": "Raman and infrared", "gruneisen_parameter": null, "slope_cm-1_per_GPa": null, "kinetic_energy_and_motion": "Cd 66%, Te 21%"}, {"frequency_cm-1": 137, "symmetry": "E", "allowed_in": "Raman", "gruneisen_parameter": 1.2, "slope_cm-1_per_GPa": 3.4, "kinetic_energy_and_motion": "Cd 100%"}, {"frequency_cm-1": 139, "symmetry": "A1", "allowed_in": "Raman", "gruneisen_parameter": 1.0, "slope_cm-1_per_GPa": 2.8, "kinetic_energy_and_motion": "Cd 100%; stretches Cd–Te"}, {"frequency_cm-1": 152, "symmetry": "T2", "allowed_in": "Raman and infrared", "gruneisen_parameter": 1.6, "slope_cm-1_per_GPa": 4.7, "kinetic_energy_and_motion": "Te 56%, Cd 37%; stretches Cd–Te"}, {"frequency_cm-1": 166, "symmetry": "T2", "allowed_in": "Raman and infrared", "gruneisen_parameter": 1.6, "slope_cm-1_per_GPa": 5.2, "kinetic_energy_and_motion": "Se 76%, Cd 20%; stretches Cd–Se"}, {"frequency_cm-1": 175, "symmetry": "T2", "allowed_in": "Raman and infrared", "gruneisen_parameter": 1.98, "slope_cm-1_per_GPa": 6.8, "kinetic_energy_and_motion": "Se 75%, Cd 22%; stretches Cd–Se"}, {"frequency_cm-1": 179, "symmetry": "T1", "allowed_in": "neither Raman nor infrared", "gruneisen_parameter": 1.98, "slope_cm-1_per_GPa": 7.0, "kinetic_energy_and_motion": "Se 72%, Cd 28%; stretches Cd–Se"}], "bulk_modulus_GPa": 51}, "ground_state": {"method": "r²SCAN+rVV10", "program": "dft", "energy_above_hull_meV_per_atom": 11, "magnetic_order": "none"}, "notes_on_the_results": {"notes": ["A separate calculation of its harmonic spectrum, by frozen waves, found no imaginary mode at its own wavevectors."]}, "run_times": {"this_property": ["r²SCAN+rVV10 relaxation in a fixed cell, 3 runs (8 atoms, 256 k-points): from 8 s to 10 s (both of those: 2 steps) on 16 vCPUs, summing to 28 s.", "r²SCAN+rVV10 finite-difference Γ-point phonons with their ground state, 4 runs (8 atoms): from 31 s (5×5×5 k-mesh) to 2.6 min (500 k-points) on 16 vCPUs (AMD EPYC), summing to 5.5 min.", "Together these used 96 vCPU-minutes."]}}